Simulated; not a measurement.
{"formula": "ZnCO3", "space_group": "R-3c", "property": "relaxed structure and ground state", "method": {"name": "B3LYP", "program": "dft", "in_general": "The crystal is relaxed with density functional theory in a plane-wave PAW code, using B3LYP, a hybrid functional that was fitted to molecules, with a fifth of exact exchange, with spin. DFT starts from a learned potential's guess (PET-MAD or PET-OMat) where that lies near the starting structure, and from the starting structure too where the guess goes far. A few collinear magnetic orders are tried wherever a moment survives, and the relaxation keeps the starting symmetry unless such an order lowers it. All this is at 0 K, for perfectly ordered crystals, without zero-point energy, spin–orbit coupling, a Hubbard U or long-range dispersion forces. Here r²SCAN relaxes each crystal first and searches its magnetic orders. B3LYP then relaxes it again on a coarser k-mesh, and its energy is corrected to the usual mesh by the change that r²SCAN shows between the two. In HSE06, where we tested it, that leaves an error of about 2 meV per atom in an insulator, and up to 20 in a metal. Where both functionals give a crystal no moments and a gap of over 0.15 eV, and r²SCAN shows that the coarser mesh displaces its structure, that is corrected in the same way."}, "values": {"volume_Å3_per_atom": 9.72, "density_g_per_cm3": 4.29, "formation_energy_eV_per_atom": -1.535, "band_gap_eV": 5.94, "least_direct_gap_eV": 6.93, "magnetic_order": "none"}, "structure": {"cell": {"a": 4.694, "c": 15.278}, "sites": [["Zn", "6b", 0, 0, 0], ["C", "6a", 0, 0, 0.25], ["O", "18e", 0.2734, 0, 0.25]], "relaxed_in": "B3LYP", "starting_structure": "a measured one from the Crystallography Open Database", "before_relaxation": {"space_group": "R-3c", "cell": {"a": 4.653, "c": 15.025}, "sites": [["Zn", "6b", 0, 0, 0], ["C", "6a", 0, 0, 0.25], ["O", "18e", 0.2764, 0, 0.25]]}}, "measured": ["Measured at an unlisted temperature: a = 4.653 Å and c = 15.025 Å (American Mineralogist 46, 1283, 1961; COD 9000099). The relaxed volume is 3.5% larger. In the measured cell, the relaxed fractional coordinates put every atom within 0.02 Å of its measured place."], "notes_on_the_results": {"notes": ["Relaxed ZnCO₃: space group R-3c, 10 atoms in the primitive cell, 9.72 Å³ per atom, 4.29 g/cm³", "Neighbours: Zn has 6 O at 2.14 Å [ZnO₆ octahedron]. C has 3 O at 1.28 Å. O has 1 C at 1.28 Å and 2 Zn at 2.14 Å. The shortest Zn–Zn distance is 3.72 Å.", "Formation energy: −1.535 eV per atom, from hcp Zn (space group P6_3/mmc), graphite (space group P6_3/mmc) and O₂ molecules.", "Magnetism: no moments.", "r²SCAN had relaxed the crystal to 9.34 Å³ per atom.", "Band gap (B3LYP): 5.94 eV, indirect, from the zone-boundary point k = (0, 0.5, 1) to a point near k = (0, 0, 0.86). The least direct gap is 6.93 eV, at a point near k = (0.02, 0, 0.49). On this structure r²SCAN's gap is 4.29 eV, and its least direct gap is 5.25 eV. Here k is in the reciprocal axes of the conventional cell."]}, "run_times": {"this_calculation": ["r²SCAN single point, 4 runs (10 atoms): from 4 s (100 k-points, spin-polarised) to 9 s (448 k-points) on 4 vCPUs (AMD EPYC), summing to 23 s.", "r²SCAN relaxation (10 atoms, 100 k-points, 4 steps): 5 s on 4 vCPUs (AMD EPYC).", "B3LYP relaxation (10 atoms, 50 k-points, 6 steps): 12 s on 16 vCPUs (AMD EPYC).", "r²SCAN single point with band energies, 3 runs (10 atoms, 108 k-points): from 4 s (bands at 6 k-points) to 11 s (bands at 91 k-points) on 4 vCPUs (AMD EPYC), summing to 21 s.", "B3LYP single point with band energies (10 atoms, 4×4×4 k-mesh, bands at 2 k-points): 6 s on 16 vCPUs (AMD EPYC).", "Together these used 8.1 vCPU-minutes."]}}